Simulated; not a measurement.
{"formula": "Ga2TiF6", "space_group": "P-3m1", "property": "refractive index and optical absorption", "method": {"name": "r²SCAN+U+rVV10 by independent particles, moved to HSE06's gap, without excitons, local fields, phonons or spin–orbit coupling", "program": "dft", "known_error": "In our tests on 54 crystals with direct gaps over 1.2 eV, it missed the refractive index measured below the gap by 3% on average, while Abbe numbers were about a quarter too high, and absorption near the edge was often only half the measured."}, "notes": ["Local fields would lower the index and the absorption most for light polarised perpendicular to its layers. In our tests on four layered semiconductors, that index less the one within the layers was 0.2 to 0.6 too high, so a large birefringence may be half the real one, and a small one many times too small or of the wrong sign.", "The onsets share the error of HSE06's gap. We have no test on such crystals, and in our tests on other compounds of early transition metals HSE06 was usually wider than the measured gap, mostly an edge of absorption, by 0.4 to 1.0 eV.", "The remaining notes are on the crystal's structure and ground state.", "In our tests on five chlorides and bromides, the gap in r²SCAN with a U was up to 1.5 eV too narrow. We have tested no fluoride, whose gap may be several eV too narrow."], "caution": "Some of these results are doubtful; see the notes after them.", "values": {"refractive_index_at_long_wavelengths": 2.0, "electronic_permittivity": 4.0, "refractive_index_at_589_nm": 2.14, "refractive_index_at_589_nm_by_polarisation": {"across c": 2.26, "along c": 1.89}, "birefringence_at_long_wavelengths": 0.278, "birefringence_at_589_nm": 0.365, "abbe_number": null, "onset_of_direct_absorption_at_1_per_μm_eV": 1.37, "onset_above_band_gap_eV": 0.14, "onset_of_direct_absorption_at_10_per_μm_eV": 3.06, "direct_absorption_at_589_nm_per_μm": 1.7, "efficiency_of_an_ideal_solar_cell_0.5_μm_thick_by_direct_absorption_percent": 23.9}, "structure": {"cell": {"a": 5.381, "c": 5.969}, "sites": [["Ga", "2d", "1/3", "2/3", 0.4153], ["Ti", "1a", 0, 0, 0], ["F", "6i", 0.1635, 0.8365, 0.1825]], "relaxed_in": "r²SCAN+U+rVV10 (U = 1.4 eV on Ti)", "starting_structure": "a calculated one from the Alexandria database"}, "ground_state": {"method": "r²SCAN+U+rVV10", "program": "dft", "energy_above_hull_meV_per_atom": 181, "magnetic_order": "none"}, "notes_on_the_results": {"notes": ["Every transition is moved up by 0.55 eV, which makes the least direct gap 1.29 eV, as in HSE06. The band gap in HSE06 is 1.23 eV, and without phonons nothing is absorbed between the two.", "The transition across r²SCAN+U+rVV10's least direct gap, at Γ, is weak: its Kane energy 2|p|²/m is 0.17 eV, as a mean over polarisations (0.24 across c and 0.02 along c). That is summed over the 3 transitions within about 0.03 eV of the lowest. The first transition at that point whose mean Kane energy is 1 eV or more lies 1.73 eV higher.", "Some polarisation reaches 1 per μm at 1.33 eV, and at 2.37 eV all of them do, a spread of 1.04 eV. By axis, it is first reached at 1.33 eV across c and 2.37 eV along c.", "Up to 8 eV, the mean ε₂, smoothed by 0.1 eV, has peaks of 5.4 at 4.4 eV, 2.2 at 5.6 eV, 3.6 at 6.6 eV and 3.6 at 7.1 eV.", "Light of 589 nm lies above the direct gap, so the index there is the real part of a complex one, which we haven't tested and which can change fast with the wavelength. The mean index rises by 0.1448 from 656 to 486 nm, for an Abbe number of 7.9, which doesn't count, since the crystal absorbs at or near those wavelengths.", "Sunlight (AM1.5G) offers 38.6 mA/cm² above the band gap of 1.23 eV, of which a film 500 nm thick on a mirror, with no reflection at its front, absorbs 28.1 by direct transitions. With only the radiative loss of a perfect absorber with that gap, a film's efficiency would be 23.9%.", "The remaining notes are on the crystal's structure and ground state.", "The crystal's relaxation moved far from the starting structure."]}, "run_times": {"this_property": ["HSE06 single point with band energies (9 atoms, 5×5×5 k-mesh, bands at 6 k-points): 22 s on 16 vCPUs (AMD EPYC).", "r²SCAN+U+rVV10 single point with independent-particle optics (9 atoms, 336 k-points, 76 bands, k·p interpolation between the k-points): 31 s on 4 vCPUs (AMD EPYC).", "r²SCAN+U+rVV10 single point with independent-particle optics (9 atoms, 336 k-points, 1 k-point for the optics, 18 empty bands): 18 s on 4 vCPUs (AMD EPYC).", "Together these used 9.1 vCPU-minutes."]}}